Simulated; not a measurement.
{"material": "amorphous SiO₂/largely crystalline HfO₂ with an oxide layer of 75% Ce and 25% Sc", "family": "dipole layers between amorphous silica and largely crystalline hafnia", "design": {"dopant": "Ce", "codopant": "Sc", "share": 25}, "added_cations_1e14_per_cm2": {"Ce": 5.44, "Sc": 1.81}, "method": "Learned potentials made this structure. NEP89 quenched the two films, and PET-MAD relaxed them, and then, with every mass set to 25 u, melted the middle of the stack at 5000 K, held it at 3200 K for 4.5 ps, cooled it to 1400 K in 9 ps and then to 100 K, and relaxed it. r²SCAN at 500 eV (PAW, Γ point, dipole correction) then relaxed it for up to 12 steps, towards 0.12 eV/Å. Atoms tagged 0 stayed where the potentials put them, and those tagged 2 moved as one body. The undoped stacks' and crystalline oxides' values were calculated beforehand in the DFT code, with the same PAW files. A threshold shift is the vacuum step of a blank, which is the same stack with a layer of HfO₂, less this stack's.", "check_against_measurements": "This method missed its check: for six elements, differences between mean shifts were 0.32 V off, where 0.25 was allowed and predicting no change gives 0.44. That supports a large change's direction, and not its size. The other quantities are unchecked. No measured shift was compared for Ce. Measured with Sc alone, in other stacks: −0.05 V for a whole film of its oxide, with fixed charge taken out (Adachi et al., ECS Transactions 11(4), 157, 2007).", "limits": "There is no silicon channel, gate metal or fixed charge, and the layer was put at the interface by hand. The potentials have no explicit long-range electrostatics. PET-MAD's energies favour large dipoles more than r²SCAN's do, so it probably exaggerates differences between layers. The slab's free faces can set its gap. The melt's height is fixed by an assumed volume for each oxide, which the added thickness mostly repeats.", "note": "This is one small glass. Its step scatters from glass to glass by 0.6 to 1.2 V, depending on the layer, so only the mean of many is a prediction. A state's shares are as the DFT code divides it among the atoms, and another division would give other shares.", "zero_of_the_shifts": "The blank only adds HfO₂ to HfO₂, which should shift nothing, yet its vacuum step lies 0.26 ± 0.05 V from that of the stack with no layer, for an unknown cause. So the zero of these shifts is unsure by about that much, and those from the blank were mostly more negative than the measured ones.", "threshold_shift_of_all_cells_V": {"mean": -0.376, "standard_error": 0.057, "cells": 125, "mean_from_the_stack_with_no_layer": -0.111}, "r2SCAN": {"vacuum_step_hafnia_less_silica_eV": -0.185, "slab_gap_eV": 0.893, "highest_filled_state_shares": {"O": 0.95, "Si": 0.0, "Hf": 0.04, "Ce": 0.0, "Sc": 0.0}, "lowest_empty_state_shares": {"O": 0.03, "Si": 0.0, "Hf": 0.0, "Ce": 0.96, "Sc": 0.0}, "threshold_shift_V": -1.721, "largest_force_left_eV_per_angstrom": 0.064, "dopants": {"Ce": {"effective_coordination_number": 4.89, "oxygen_bond_angstrom": 2.238, "share_of_its_oxygens_on_Si": 0.26, "share_of_its_oxygens_on_Hf": 0.81}, "Sc": {"effective_coordination_number": 5.14, "oxygen_bond_angstrom": 2.122, "share_of_its_oxygens_on_Si": 0.42, "share_of_its_oxygens_on_Hf": 0.67}}, "Si_O_Si_bridges": 41, "oxygens_on_one_Si": 14, "O_O_bonds": 0}, "structure_from_the_learned_potentials": {"cell_angstrom": [10.5, 10.5, 29.0], "elements": "O O O O O Si O Si O O O O Si O Si O Si O Si O O O O Si O Si Si Si O Si O O O Si O Si Si O Si Si O O Si O O Si O Si O O O O O O O Si Si O O O O Si O O O O O O Si O O Si O Hf O O O O Hf Hf O O Hf O O Hf O O Hf O Hf O O O O O Hf O Hf O O O O O O O Hf O O O Hf Hf Hf O O Hf O Hf Hf O O O Hf Hf Hf O O O O O O Hf Hf Hf O O Hf O O O O O O Hf O O O Ce O Ce Ce O O O O Ce O O Ce Sc O Sc O O O Ce O", "tags": "00010111010101100110000000010110111000000010110111001100010111111011110112222121121122112121222212112222122121122112121222111122211211121111121211111111111111111111111", "positions_angstrom": [[1.98, 3.914, 7.833], [7.871, 2.614, 7.95], [5.545, 5.747, 6.454], [6.303, 7.22, 13.125], [4.013, 0.08, 5.874], [0.78, 0.508, 11.883], [4.39, 6.781, 8.937], [10.411, 5.67, 11.523], [9.98, 6.447, 5.073], [9.823, 10.36, 11.752], [4.756, 4.007, 8.222], [2.159, 4.354, 12.763], [0.583, 4.335, 8.562], [5.782, 8.438, 10.535], [3.348, 10.014, 12.01], [0.914, 9.46, 8.812], [7.845, 2.907, 6.335], [0.724, 4.949, 10.157], [2.123, 10.407, 9.381], [8.814, 4.104, 5.814], [8.344, 1.584, 5.5], [6.611, 7.559, 8.132], [1.002, 4.284, 5.419], [5.262, 9.753, 6.49], [1.362, 9.98, 6.298], [8.335, 0.04, 6.022], [10.143, 5.045, 5.913], [8.527, 0.846, 11.577], [5.351, 8.254, 5.867], [5.29, 7.865, 12.032], [3.383, 2.337, 14.893], [2.798, 0.661, 8.126], [8.789, 0.398, 17.054], [7.255, 0.536, 14.097], [0.876, 1.923, 12.612], [9.176, 7.733, 5.711], [5.084, 4.227, 6.653], [10.095, 8.07, 7.008], [2.203, 3.553, 6.244], [0.196, 9.522, 7.363], [6.27, 3.27, 6.085], [4.989, 9.603, 8.078], [4.438, 1.944, 13.732], [9.394, 0.018, 7.277], [8.44, 1.146, 9.973], [4.862, 5.243, 9.386], [2.123, 1.965, 5.94], [0.732, 7.207, 14.008], [8.778, 2.257, 12.23], [6.368, 5.441, 10.006], [6.756, 10.362, 6.362], [8.835, 9.25, 5.093], [3.743, 1.047, 12.467], [4.699, 3.241, 12.82], [10.26, 2.956, 8.735], [2.582, 0.539, 6.527], [6.294, 7.138, 6.584], [3.274, 9.789, 10.362], [7.734, 7.048, 5.903], [5.742, 1.191, 14.364], [8.289, 3.782, 10.214], [7.662, 5.07, 10.938], [4.24, 6.675, 11.798], [1.789, 9.872, 12.442], [1.405, 0.989, 10.387], [10.331, 5.324, 7.515], [3.959, 4.508, 10.502], [8.933, 6.144, 10.939], [8.745, 2.588, 9.271], [7.123, 4.851, 12.452], [3.7, 4.014, 5.836], [5.363, 8.169, 8.993], [7.284, 9.752, 15.068], [1.747, 7.387, 22.4], [5.244, 0.704, 23.927], [10.496, 1.017, 22.101], [5.243, 3.511, 23.865], [5.693, 10.119, 19.018], [8.747, 2.137, 22.395], [2.294, 4.252, 14.832], [10.321, 2.551, 17.772], [1.744, 0.704, 23.922], [3.612, 3.633, 19.737], [8.737, 4.001, 15.245], [5.248, 8.764, 23.873], [5.248, 7.388, 22.404], [7.91, 4.134, 18.051], [5.303, 6.563, 17.898], [3.497, 10.052, 23.499], [1.759, 7.513, 20.288], [10.498, 10.054, 23.497], [0.604, 8.286, 17.77], [3.496, 1.018, 22.107], [8.747, 5.952, 23.925], [5.242, 5.95, 23.927], [7.0, 8.796, 21.922], [8.57, 2.48, 16.79], [10.496, 6.27, 22.105], [6.798, 2.987, 19.467], [5.279, 7.616, 20.323], [1.745, 5.95, 23.92], [3.496, 6.271, 22.105], [1.743, 3.511, 23.86], [6.996, 6.272, 22.112], [8.984, 9.334, 19.682], [3.49, 3.54, 21.91], [10.494, 4.8, 23.489], [2.078, 4.181, 16.805], [10.496, 8.791, 21.919], [4.464, 9.12, 12.685], [10.456, 3.19, 19.684], [3.492, 4.801, 23.491], [5.245, 2.136, 22.398], [8.668, 2.424, 20.243], [5.111, 2.041, 20.29], [6.998, 10.054, 23.503], [9.068, 6.608, 16.756], [1.745, 2.136, 22.391], [7.086, 8.7, 19.68], [1.75, 8.762, 23.868], [8.745, 3.512, 23.864], [10.491, 3.542, 21.906], [9.799, 2.946, 13.77], [4.683, 6.734, 16.011], [0.454, 8.958, 19.741], [7.226, 8.516, 17.578], [6.994, 3.545, 21.912], [6.996, 1.022, 22.113], [8.748, 8.763, 23.877], [4.502, 8.661, 15.791], [2.864, 6.922, 17.022], [6.994, 4.802, 23.496], [2.48, 9.059, 16.524], [3.71, 7.085, 19.212], [7.875, 6.856, 19.612], [8.751, 0.705, 23.924], [7.422, 6.109, 17.859], [4.053, 5.37, 14.647], [0.95, 5.812, 14.885], [3.219, 2.269, 18.331], [3.696, 0.288, 16.918], [3.505, 8.794, 21.917], [8.39, 1.57, 14.706], [8.748, 7.39, 22.405], [2.764, 5.314, 19.214], [5.464, 4.426, 19.446], [1.487, 0.074, 19.774], [5.845, 10.282, 16.842], [0.736, 6.833, 12.348], [8.202, 6.013, 14.394], [0.913, 5.834, 17.539], [1.129, 0.038, 16.383], [0.808, 2.786, 15.068], [3.211, 8.901, 18.526], [6.624, 6.039, 15.774], [9.281, 9.07, 16.538], [10.448, 5.067, 19.186], [1.729, 8.254, 14.719], [3.563, 0.347, 19.481], [1.994, 1.813, 16.632], [6.792, 1.916, 17.702], [5.077, 5.264, 12.82], [1.762, 2.634, 20.341], [9.668, 7.679, 14.291], [7.35, 0.182, 12.492], [2.655, 3.129, 11.366], [9.953, 4.667, 12.727]]}, "structure_after_r2SCAN": {"cell_angstrom": [10.5, 10.5, 29.0], "elements": "O O O O O Si O Si O O O O Si O Si O Si O Si O O O O Si O Si Si Si O Si O O O Si O Si Si O Si Si O O Si O O Si O Si O O O O O O O Si Si O O O O Si O O O O O O Si O O Si O Hf O O O O Hf Hf O O Hf O O Hf O O Hf O Hf O O O O O Hf O Hf O O O O O O O Hf O O O Hf Hf Hf O O Hf O Hf Hf O O O Hf Hf Hf O O O O O O Hf Hf Hf O O Hf O O O O O O Hf O O O Ce O Ce Ce O O O O Ce O O Ce Sc O Sc O O O Ce O", "tags": "00010111010101100110000000010110111000000010110111001100010111111011110112222121121122112121222212112222122121122112121222111122211211121111121211111111111111111111111", "positions_angstrom": [[1.98, 3.914, 7.833], [7.871, 2.614, 7.95], [5.545, 5.747, 6.454], [6.284, 7.273, 13.027], [4.013, 0.08, 5.874], [0.751, 0.555, 11.82], [4.36, 6.826, 8.879], [10.343, 5.73, 11.398], [9.98, 6.447, 5.073], [9.806, 10.371, 11.716], [4.756, 4.007, 8.222], [2.038, 4.394, 12.591], [0.583, 4.335, 8.562], [5.787, 8.492, 10.494], [3.32, 10.06, 11.959], [0.914, 9.46, 8.812], [7.845, 2.907, 6.335], [0.704, 4.988, 10.1], [2.116, 10.398, 9.362], [8.814, 4.104, 5.814], [8.344, 1.584, 5.5], [6.611, 7.559, 8.132], [1.002, 4.284, 5.419], [5.262, 9.753, 6.49], [1.362, 9.98, 6.298], [8.335, 0.04, 6.022], [10.143, 5.045, 5.913], [8.5, 0.826, 11.466], [5.351, 8.254, 5.867], [5.263, 7.956, 11.979], [3.287, 2.44, 14.677], [2.798, 0.661, 8.126], [8.549, 0.478, 16.871], [7.146, 0.57, 13.917], [0.815, 2.012, 12.462], [9.176, 7.733, 5.711], [5.084, 4.227, 6.653], [10.095, 8.07, 7.008], [2.203, 3.553, 6.244], [0.196, 9.522, 7.363], [6.27, 3.27, 6.085], [4.989, 9.603, 8.078], [4.364, 2.034, 13.558], [9.394, 0.018, 7.277], [8.442, 1.111, 9.869], [4.817, 5.289, 9.336], [2.123, 1.965, 5.94], [0.631, 7.259, 13.837], [8.736, 2.262, 12.063], [6.312, 5.478, 9.962], [6.756, 10.362, 6.362], [8.835, 9.25, 5.093], [3.687, 1.124, 12.306], [4.65, 3.308, 12.622], [10.26, 2.956, 8.735], [2.582, 0.539, 6.527], [6.294, 7.138, 6.584], [3.249, 9.762, 10.332], [7.734, 7.048, 5.903], [5.649, 1.255, 14.189], [8.25, 3.814, 10.143], [7.629, 5.106, 10.856], [4.174, 6.807, 11.736], [1.77, 9.951, 12.416], [1.391, 0.997, 10.324], [10.331, 5.324, 7.515], [3.867, 4.633, 10.452], [8.875, 6.2, 10.794], [8.744, 2.591, 9.26], [7.086, 4.89, 12.365], [3.7, 4.014, 5.836], [5.359, 8.186, 8.969], [7.167, 9.776, 14.857], [1.524, 7.416, 22.068], [5.021, 0.732, 23.596], [10.273, 1.046, 21.77], [5.02, 3.54, 23.534], [5.52, 10.21, 18.75], [8.524, 2.165, 22.063], [2.187, 4.306, 14.673], [10.187, 2.566, 17.484], [1.521, 0.733, 23.591], [3.401, 3.676, 19.426], [8.626, 4.054, 15.061], [5.025, 8.793, 23.542], [5.025, 7.417, 22.073], [7.746, 4.157, 17.818], [5.104, 6.595, 17.659], [3.274, 10.081, 23.168], [1.536, 7.551, 19.945], [10.275, 10.083, 23.166], [0.416, 8.322, 17.48], [3.273, 1.047, 21.776], [8.524, 5.98, 23.593], [5.019, 5.979, 23.596], [6.778, 8.825, 21.591], [8.381, 2.524, 16.568], [10.273, 6.299, 21.774], [6.581, 3.003, 19.188], [5.073, 7.675, 20.003], [1.522, 5.979, 23.589], [3.273, 6.3, 21.773], [1.52, 3.54, 23.529], [6.773, 6.3, 21.781], [8.772, 9.365, 19.261], [3.267, 3.569, 21.579], [10.271, 4.829, 23.158], [1.923, 4.237, 16.61], [10.273, 8.82, 21.588], [4.474, 9.227, 12.646], [10.25, 3.209, 19.398], [3.27, 4.83, 23.16], [5.022, 2.165, 22.067], [8.463, 2.418, 19.913], [4.888, 2.07, 19.974], [6.775, 10.083, 23.172], [8.827, 6.641, 16.502], [1.522, 2.164, 22.06], [6.854, 8.75, 19.379], [1.527, 8.791, 23.537], [8.522, 3.541, 23.532], [10.268, 3.571, 21.575], [9.684, 3.015, 13.61], [4.514, 6.793, 15.789], [0.222, 9.009, 19.453], [6.97, 8.54, 17.288], [6.772, 3.574, 21.581], [6.774, 1.05, 21.782], [8.525, 8.792, 23.545], [4.354, 8.714, 15.564], [2.692, 6.968, 16.782], [6.772, 4.83, 23.165], [2.288, 9.111, 16.279], [3.474, 7.134, 18.956], [7.677, 6.901, 19.346], [8.528, 0.734, 23.593], [7.175, 6.106, 17.636], [3.911, 5.42, 14.424], [0.788, 5.848, 14.699], [3.036, 2.266, 18.051], [3.444, 0.335, 16.6], [3.282, 8.823, 21.586], [8.264, 1.617, 14.513], [8.525, 7.419, 22.074], [2.553, 5.352, 18.937], [5.268, 4.449, 19.114], [1.23, 0.127, 19.414], [5.623, 10.342, 16.588], [0.655, 6.906, 12.189], [8.103, 6.104, 14.277], [0.701, 5.898, 17.285], [0.877, 0.041, 16.083], [0.7, 2.829, 14.864], [3.067, 8.967, 18.25], [6.431, 6.007, 15.549], [9.069, 9.141, 16.358], [10.24, 5.088, 18.898], [1.704, 8.251, 14.479], [3.344, 0.395, 19.249], [1.738, 1.825, 16.42], [6.545, 1.985, 17.387], [5.013, 5.323, 12.661], [1.562, 2.653, 20.013], [9.595, 7.781, 14.146], [7.27, 0.2, 12.323], [2.579, 3.169, 11.232], [9.863, 4.723, 12.575]]}, "run_times": ["melt and quench of 2 cells with the learned potential PET-MAD, 64 runs (167 atoms): 2,553 to 7,236 s each on 4 vCPUs (AMD EPYC, Intel Xeon).", "r²SCAN relaxation, 128 runs (167 atoms): 514 to 8,829 s each on 16 vCPUs (AMD EPYC, Intel Xeon).", "HSE06 single point, 4 runs (167 atoms): 463 to 1,348 s each on 16 vCPUs (AMD EPYC, Intel Xeon)."]}